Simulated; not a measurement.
{"series": "Hf0.5Zr0.5O2 with 2n Al on cation sites and n anion vacancies, in a cell of 32 formula units, as a (001) film at -2% strain", "what_changes": "the number n", "about": "These values are gathered from the members' own records, and the series may have further members that aren't given here. A pair of members is compared in the methods that have both. The methods disagree on it if two put it in opposite orders, each by more than any stated margin, and it's otherwise too close to tell if one is within that margin. Signs are counted likewise. A percentage is null where the mean size is within the margin. Agreement between methods doesn't show that they're right.", "quantities": [{"quantity": "the monoclinic (P2₁/c) phase's energy over that of the polar phase in the film's named orientation, in meV per formula unit", "methods_and_checks": ["DFT, from structures that the learned potential PET-MAD proposed. Each semilocal functional has its own relaxations, and any other method is a single point on those of r²SCAN+rVV10. A film is a bulk cell, strained from its own composition's stress-free polar phase. This phase takes its lowest orientation on that plane in r²SCAN+rVV10, while the polar one that it's set against isn't turned. The other methods mostly keep that orientation, which needn't be their lowest. The nearest checks against measurements follow, for r²SCAN+rVV10. The tetragonal phase's energy over the monoclinic's at 0 K, against the heats of that change in hot HfO2 and ZrO2: 28% too high on 2 values (mark 30%); the change is 98% off. This missed our marks. Whether the dopants with which one lab found a high remanent polarisation (Y, La, Sr, Ba, Nd, Sm and Er) favour polar over monoclinic HfO2, at 6.25%, more than those with a low one (Al, Ga, In, Mg, Co and Ni): 42 of 42 pairs go the right way. This met our marks. The order within either group wasn't tested. Which way HfO2's phases move with more Y, Sr, Ba, Mg or Ce, against experiment: 5 of 6 go the right way. This met our marks. The wrong one is Mg's."], "members": [{"member": "n = 0 (Hf16Zr16O64)", "r²SCAN+rVV10": -31.1, "r²SCAN": -46.6, "PBEsol": -46.8, "LDA": -34.3, "HSE06": -52.9}, {"member": "n = 1 (Hf15Zr15Al2O63)", "r²SCAN+rVV10": -23.8, "r²SCAN": -38.5, "PBEsol": -39.0, "LDA": -26.1, "HSE06": -46.3}, {"member": "n = 2 (Hf14Zr14Al4O62)", "note": "No value, as the polar phase relaxed to a structure nearer to the tetragonal phase."}], "agreement": {"margin": 2.0, "all methods": {"on_each_member's_sign": {"agree": 2, "disagree": 0}, "on_each_pair's_order": {"agree": 1, "disagree": 0}}, "r²SCAN against r²SCAN+rVV10": {"on_each_member's_sign": {"agree": 2, "disagree": 0}, "on_each_pair's_order": {"agree": 1, "disagree": 0}, "mean_difference": -15.1, "mean_absolute_difference_as_percent_of_the_mean_size": 55.0, "mean_absolute_difference_in_changes_between_members_as_percent_of_their_mean_size": 11.0}, "PBEsol against r²SCAN+rVV10": {"on_each_member's_sign": {"agree": 2, "disagree": 0}, "on_each_pair's_order": {"agree": 1, "disagree": 0}, "mean_difference": -15.4, "mean_absolute_difference_as_percent_of_the_mean_size": 56.3, "mean_absolute_difference_in_changes_between_members_as_percent_of_their_mean_size": 6.8}, "LDA against r²SCAN+rVV10": {"on_each_member's_sign": {"agree": 2, "disagree": 0}, "on_each_pair's_order": {"agree": 1, "disagree": 0}, "mean_difference": -2.75, "mean_absolute_difference_as_percent_of_the_mean_size": 10.0, "mean_absolute_difference_in_changes_between_members_as_percent_of_their_mean_size": 12.3}, "HSE06 against r²SCAN+rVV10": {"on_each_member's_sign": {"agree": 2, "disagree": 0}, "on_each_pair's_order": {"agree": 1, "disagree": 0}, "mean_difference": -22.1, "mean_absolute_difference_as_percent_of_the_mean_size": 80.7, "mean_absolute_difference_in_changes_between_members_as_percent_of_their_mean_size": 9.6}}}, {"quantity": "the tetragonal (P4₂/nmc) phase's energy over that of the polar phase in the film's named orientation, in meV per formula unit", "methods_and_checks": ["DFT, from structures that the learned potential PET-MAD proposed. Each semilocal functional has its own relaxations, and any other method is a single point on those of r²SCAN+rVV10. A film is a bulk cell, strained from its own composition's stress-free polar phase. This phase takes its lowest orientation on that plane in r²SCAN+rVV10, while the polar one that it's set against isn't turned. The other methods mostly keep that orientation, which needn't be their lowest. The nearest checks against measurements follow, for r²SCAN+rVV10. The tetragonal phase's energy over the monoclinic's at 0 K, against the heats of that change in hot HfO2 and ZrO2: 28% too high on 2 values (mark 30%); the change is 98% off. This missed our marks. Whether the dopants with which one lab found a high remanent polarisation (Y, La, Sr, Ba, Nd, Sm and Er) favour polar over monoclinic HfO2, at 6.25%, more than those with a low one (Al, Ga, In, Mg, Co and Ni): 42 of 42 pairs go the right way. This met our marks. The order within either group wasn't tested. Which way HfO2's phases move with more Y, Sr, Ba, Mg or Ce, against experiment: 5 of 6 go the right way. This met our marks. The wrong one is Mg's."], "members": [{"member": "n = 0 (Hf16Zr16O64)", "r²SCAN+rVV10": 46.1, "r²SCAN": 49.9, "PBEsol": 42.4, "LDA": 29.5, "HSE06": 43.1}, {"member": "n = 1 (Hf15Zr15Al2O63)", "r²SCAN+rVV10": 11.5, "r²SCAN": 14.4, "PBEsol": 10.9, "LDA": -2.9, "HSE06": 11.1}, {"member": "n = 2 (Hf14Zr14Al4O62)", "note": "No value, as the polar phase relaxed to a structure nearer to the tetragonal phase."}], "agreement": {"margin": 2.0, "all methods": {"on_each_member's_sign": {"agree": 1, "disagree": 1}, "on_each_pair's_order": {"agree": 1, "disagree": 0}}, "r²SCAN against r²SCAN+rVV10": {"on_each_member's_sign": {"agree": 2, "disagree": 0}, "on_each_pair's_order": {"agree": 1, "disagree": 0}, "mean_difference": 3.35, "mean_absolute_difference_as_percent_of_the_mean_size": 11.6, "mean_absolute_difference_in_changes_between_members_as_percent_of_their_mean_size": 2.6}, "PBEsol against r²SCAN+rVV10": {"on_each_member's_sign": {"agree": 2, "disagree": 0}, "on_each_pair's_order": {"agree": 1, "disagree": 0}, "mean_difference": -2.15, "mean_absolute_difference_as_percent_of_the_mean_size": 7.5, "mean_absolute_difference_in_changes_between_members_as_percent_of_their_mean_size": 9.0}, "LDA against r²SCAN+rVV10": {"on_each_member's_sign": {"agree": 1, "disagree": 1}, "on_each_pair's_order": {"agree": 1, "disagree": 0}, "mean_difference": -15.5, "mean_absolute_difference_as_percent_of_the_mean_size": 53.8, "mean_absolute_difference_in_changes_between_members_as_percent_of_their_mean_size": 6.4}, "HSE06 against r²SCAN+rVV10": {"on_each_member's_sign": {"agree": 2, "disagree": 0}, "on_each_pair's_order": {"agree": 1, "disagree": 0}, "mean_difference": -1.7, "mean_absolute_difference_as_percent_of_the_mean_size": 5.9, "mean_absolute_difference_in_changes_between_members_as_percent_of_their_mean_size": 7.5}}}, {"quantity": "the best-oriented polar phase's energy over that of the polar phase in the film's named orientation, in meV per formula unit", "methods_and_checks": ["DFT, from structures that the learned potential PET-MAD proposed. Each semilocal functional has its own relaxations, and any other method is a single point on those of r²SCAN+rVV10. A film is a bulk cell, strained from its own composition's stress-free polar phase. This phase takes its lowest orientation on that plane in r²SCAN+rVV10, while the polar one that it's set against isn't turned. The other methods mostly keep that orientation, which needn't be their lowest. The nearest checks against measurements follow, for r²SCAN+rVV10. The tetragonal phase's energy over the monoclinic's at 0 K, against the heats of that change in hot HfO2 and ZrO2: 28% too high on 2 values (mark 30%); the change is 98% off. This missed our marks. Whether the dopants with which one lab found a high remanent polarisation (Y, La, Sr, Ba, Nd, Sm and Er) favour polar over monoclinic HfO2, at 6.25%, more than those with a low one (Al, Ga, In, Mg, Co and Ni): 42 of 42 pairs go the right way. This met our marks. The order within either group wasn't tested. Which way HfO2's phases move with more Y, Sr, Ba, Mg or Ce, against experiment: 5 of 6 go the right way. This met our marks. The wrong one is Mg's."], "members": [{"member": "n = 0 (Hf16Zr16O64)", "r²SCAN+rVV10": -23.7, "r²SCAN": -22.2, "PBEsol": -22.6, "LDA": -24.2, "HSE06": -27.1}, {"member": "n = 1 (Hf15Zr15Al2O63)", "r²SCAN+rVV10": -18.9, "r²SCAN": -16.7, "PBEsol": -18.5, "LDA": -21.5, "HSE06": -23.4}, {"member": "n = 2 (Hf14Zr14Al4O62)", "note": "No value, as the polar phase relaxed to a structure nearer to the tetragonal phase."}], "agreement": {"margin": 2.0, "all methods": {"on_each_member's_sign": {"agree": 2, "disagree": 0}, "on_each_pair's_order": {"agree": 1, "disagree": 0}}, "r²SCAN against r²SCAN+rVV10": {"on_each_member's_sign": {"agree": 2, "disagree": 0}, "on_each_pair's_order": {"agree": 1, "disagree": 0}, "mean_difference": 1.85, "mean_absolute_difference_as_percent_of_the_mean_size": 8.7, "mean_absolute_difference_in_changes_between_members_as_percent_of_their_mean_size": 14.6}, "PBEsol against r²SCAN+rVV10": {"on_each_member's_sign": {"agree": 2, "disagree": 0}, "on_each_pair's_order": {"agree": 1, "disagree": 0}, "mean_difference": 0.75, "mean_absolute_difference_as_percent_of_the_mean_size": 3.5, "mean_absolute_difference_in_changes_between_members_as_percent_of_their_mean_size": 14.6}, "LDA against r²SCAN+rVV10": {"on_each_member's_sign": {"agree": 2, "disagree": 0}, "on_each_pair's_order": {"agree": 1, "disagree": 0}, "mean_difference": -1.55, "mean_absolute_difference_as_percent_of_the_mean_size": 7.3, "mean_absolute_difference_in_changes_between_members_as_percent_of_their_mean_size": 43.8}, "HSE06 against r²SCAN+rVV10": {"on_each_member's_sign": {"agree": 2, "disagree": 0}, "on_each_pair's_order": {"agree": 1, "disagree": 0}, "mean_difference": -3.95, "mean_absolute_difference_as_percent_of_the_mean_size": 18.5, "mean_absolute_difference_in_changes_between_members_as_percent_of_their_mean_size": 22.9}}}, {"quantity": "the polar phase's gap, in eV", "methods_and_checks": ["DFT, from structures that the learned potential PET-MAD proposed. Each semilocal functional has its own relaxations, and any other method is a single point on those of r²SCAN+rVV10. A film is a bulk cell, strained from its own composition's stress-free polar phase. The gap counts a defect's level. The nearest checks against measurements follow. The HSE06 gap, against a film of Hf0.5Zr0.5O2: 6% too high on 1 value (mark 10%). This met our marks."], "members": [{"member": "n = 0 (Hf16Zr16O64)", "r²SCAN+rVV10": 4.58, "r²SCAN": 4.58, "PBEsol": 4.02, "LDA": 4.03, "HSE06": 5.72}, {"member": "n = 1 (Hf15Zr15Al2O63)", "r²SCAN+rVV10": 4.14, "r²SCAN": 4.15, "PBEsol": 3.67, "LDA": 3.67, "HSE06": 5.27}, {"member": "n = 2 (Hf14Zr14Al4O62)", "note": "No value, as the polar phase relaxed to a structure nearer to the tetragonal phase."}], "agreement": {"margin": 0.03, "all methods": {"on_each_member's_sign": {"agree": 2, "disagree": 0}, "on_each_pair's_order": {"agree": 1, "disagree": 0}}, "r²SCAN against r²SCAN+rVV10": {"on_each_member's_sign": {"agree": 2, "disagree": 0}, "on_each_pair's_order": {"agree": 1, "disagree": 0}, "mean_difference": 0.005, "mean_absolute_difference_as_percent_of_the_mean_size": 0.1, "mean_absolute_difference_in_changes_between_members_as_percent_of_their_mean_size": 2.3}, "PBEsol against r²SCAN+rVV10": {"on_each_member's_sign": {"agree": 2, "disagree": 0}, "on_each_pair's_order": {"agree": 1, "disagree": 0}, "mean_difference": -0.515, "mean_absolute_difference_as_percent_of_the_mean_size": 11.8, "mean_absolute_difference_in_changes_between_members_as_percent_of_their_mean_size": 20.5}, "LDA against r²SCAN+rVV10": {"on_each_member's_sign": {"agree": 2, "disagree": 0}, "on_each_pair's_order": {"agree": 1, "disagree": 0}, "mean_difference": -0.51, "mean_absolute_difference_as_percent_of_the_mean_size": 11.7, "mean_absolute_difference_in_changes_between_members_as_percent_of_their_mean_size": 18.2}, "HSE06 against r²SCAN+rVV10": {"on_each_member's_sign": {"agree": 2, "disagree": 0}, "on_each_pair's_order": {"agree": 1, "disagree": 0}, "mean_difference": 1.13, "mean_absolute_difference_as_percent_of_the_mean_size": 26.0, "mean_absolute_difference_in_changes_between_members_as_percent_of_their_mean_size": 2.3}}}, {"quantity": "the barrier to uniform reversal by the tetragonal structure, in meV per formula unit", "methods_and_checks": ["DFT, from structures that the learned potential PET-MAD proposed. Each semilocal functional has its own relaxations, and any other method is a single point on those of r²SCAN+rVV10. A film is a bulk cell, strained from its own composition's stress-free polar phase. A barrier is its top over the starting state, so it leaves out the larger climb from any lower structure on the way. Barriers have no measured values. The nearest checks against measurements follow, for r²SCAN+rVV10. The steepest slope of a uniform reversal's energy against its polarisation, on the route where it's least, against the coercive fields along c of (111) HfO2 films with Ce, Y or Zr: 7.7 times as large on 5 values (mark 50%). This missed our marks. Films switch by nuclei and moving walls."], "members": [{"member": "n = 0 (Hf16Zr16O64)", "r²SCAN+rVV10": 66.3, "r²SCAN": 65.6, "PBEsol": 61.2, "LDA": 57.0, "HSE06": 60.9}, {"member": "n = 1 (Hf15Zr15Al2O63)", "r²SCAN+rVV10": 61.2, "r²SCAN": 60.6, "PBEsol": 55.6, "LDA": 56.6, "HSE06": 55.8}, {"member": "n = 2 (Hf14Zr14Al4O62)", "note": "No value, as the polar phase relaxed to a structure nearer to the tetragonal phase."}], "agreement": {"margin": 2.0, "all methods": {"on_each_member's_sign": {"agree": 2, "disagree": 0}, "on_each_pair's_order": {"agree": 0, "disagree": 0, "too_close_to_tell": 1}}, "r²SCAN against r²SCAN+rVV10": {"on_each_member's_sign": {"agree": 2, "disagree": 0}, "on_each_pair's_order": {"agree": 1, "disagree": 0}, "mean_difference": -0.65, "mean_absolute_difference_as_percent_of_the_mean_size": 1.0, "mean_absolute_difference_in_changes_between_members_as_percent_of_their_mean_size": 2.0}, "PBEsol against r²SCAN+rVV10": {"on_each_member's_sign": {"agree": 2, "disagree": 0}, "on_each_pair's_order": {"agree": 1, "disagree": 0}, "mean_difference": -5.35, "mean_absolute_difference_as_percent_of_the_mean_size": 8.4, "mean_absolute_difference_in_changes_between_members_as_percent_of_their_mean_size": 9.8}, "LDA against r²SCAN+rVV10": {"on_each_member's_sign": {"agree": 2, "disagree": 0}, "on_each_pair's_order": {"agree": 0, "disagree": 0, "too_close_to_tell": 1}, "mean_difference": -6.95, "mean_absolute_difference_as_percent_of_the_mean_size": 10.9, "mean_absolute_difference_in_changes_between_members_as_percent_of_their_mean_size": 92.2}, "HSE06 against r²SCAN+rVV10": {"on_each_member's_sign": {"agree": 2, "disagree": 0}, "on_each_pair's_order": {"agree": 1, "disagree": 0}, "mean_difference": -5.4, "mean_absolute_difference_as_percent_of_the_mean_size": 8.5, "mean_absolute_difference_in_changes_between_members_as_percent_of_their_mean_size": 0.0}}}, {"quantity": "the barrier to uniform reversal across the cation planes, in meV per formula unit", "methods_and_checks": ["DFT, from structures that the learned potential PET-MAD proposed. Each semilocal functional has its own relaxations, and any other method is a single point on those of r²SCAN+rVV10. A film is a bulk cell, strained from its own composition's stress-free polar phase. A barrier is its top over the starting state, so it leaves out the larger climb from any lower structure on the way. Barriers have no measured values. The nearest checks against measurements follow, for r²SCAN+rVV10. The steepest slope of a uniform reversal's energy against its polarisation, on the route where it's least, against the coercive fields along c of (111) HfO2 films with Ce, Y or Zr: 7.7 times as large on 5 values (mark 50%). This missed our marks. Films switch by nuclei and moving walls."], "members": [{"member": "n = 0 (Hf16Zr16O64)", "note": "Its own record lists a doubt. In LDA the band across the cation planes settled on another way than in r²SCAN+rVV10, so its top (129.6 meV per formula unit) isn't counted as this route's barrier.", "r²SCAN+rVV10": 143.3, "r²SCAN": 152.4, "PBEsol": 148.5, "HSE06": 170.1}, {"member": "n = 1 (Hf15Zr15Al2O63)", "r²SCAN+rVV10": 122.0, "r²SCAN": 133.0, "PBEsol": 121.7, "LDA": 119.9, "HSE06": 145.9}, {"member": "n = 2 (Hf14Zr14Al4O62)", "note": "No value, as the polar phase relaxed to a structure nearer to the tetragonal phase."}], "agreement": {"margin": 2.0, "all methods": {"on_each_member's_sign": {"agree": 2, "disagree": 0}, "on_each_pair's_order": {"agree": 1, "disagree": 0}}, "r²SCAN against r²SCAN+rVV10": {"on_each_member's_sign": {"agree": 2, "disagree": 0}, "on_each_pair's_order": {"agree": 1, "disagree": 0}, "mean_difference": 10.0, "mean_absolute_difference_as_percent_of_the_mean_size": 7.6, "mean_absolute_difference_in_changes_between_members_as_percent_of_their_mean_size": 8.9}, "PBEsol against r²SCAN+rVV10": {"on_each_member's_sign": {"agree": 2, "disagree": 0}, "on_each_pair's_order": {"agree": 1, "disagree": 0}, "mean_difference": 2.45, "mean_absolute_difference_as_percent_of_the_mean_size": 2.1, "mean_absolute_difference_in_changes_between_members_as_percent_of_their_mean_size": 25.8}, "HSE06 against r²SCAN+rVV10": {"on_each_member's_sign": {"agree": 2, "disagree": 0}, "on_each_pair's_order": {"agree": 1, "disagree": 0}, "mean_difference": 25.3, "mean_absolute_difference_as_percent_of_the_mean_size": 19.1, "mean_absolute_difference_in_changes_between_members_as_percent_of_their_mean_size": 13.6}}}, {"quantity": "the barrier on the lowest free path found, in meV per formula unit", "methods_and_checks": ["DFT, from structures that the learned potential PET-MAD proposed. Each semilocal functional has its own relaxations, and any other method is a single point on those of r²SCAN+rVV10. A film is a bulk cell, strained from its own composition's stress-free polar phase. A barrier is its top over the starting state, so it leaves out the larger climb from any lower structure on the way. On a free path the rows of atoms needn't reverse in step, so its barrier depends on the cell's size. The main method is r²SCAN+rVV10. The other methods have only the saddle that is highest in the main one. Barriers have no measured values. The nearest checks against measurements follow, for r²SCAN+rVV10. The steepest slope of a uniform reversal's energy against its polarisation, on the route where it's least, against the coercive fields along c of (111) HfO2 films with Ce, Y or Zr: 7.7 times as large on 5 values (mark 50%). This missed our marks. Films switch by nuclei and moving walls."], "members": [{"member": "n = 0 (Hf16Zr16O64)", "note": "Its own record lists a doubt. In PET-MAD the free path passes through a structure 44 meV per formula unit below both polar states. The barrier that is given counts from the start, and the climb out of that structure is larger.", "r²SCAN+rVV10": 30.4, "r²SCAN": 30.1, "PBEsol": 28.1, "LDA": 31.6, "HSE06": 33.0}, {"member": "n = 1 (Hf15Zr15Al2O63)", "r²SCAN+rVV10": 33.0, "r²SCAN": 31.4, "PBEsol": 31.8, "LDA": 32.3, "HSE06": 29.7}, {"member": "n = 2 (Hf14Zr14Al4O62)", "note": "No value, as the polar phase relaxed to a structure nearer to the tetragonal phase."}], "agreement": {"margin": 2.0, "all methods": {"on_each_member's_sign": {"agree": 2, "disagree": 0}, "on_each_pair's_order": {"agree": 0, "disagree": 1}}, "r²SCAN against r²SCAN+rVV10": {"on_each_member's_sign": {"agree": 2, "disagree": 0}, "on_each_pair's_order": {"agree": 0, "disagree": 0, "too_close_to_tell": 1}, "mean_difference": -0.95, "mean_absolute_difference_as_percent_of_the_mean_size": 3.0, "mean_absolute_difference_in_changes_between_members_as_percent_of_their_mean_size": 50.0}, "PBEsol against r²SCAN+rVV10": {"on_each_member's_sign": {"agree": 2, "disagree": 0}, "on_each_pair's_order": {"agree": 1, "disagree": 0}, "mean_difference": -1.75, "mean_absolute_difference_as_percent_of_the_mean_size": 5.5, "mean_absolute_difference_in_changes_between_members_as_percent_of_their_mean_size": 42.3}, "LDA against r²SCAN+rVV10": {"on_each_member's_sign": {"agree": 2, "disagree": 0}, "on_each_pair's_order": {"agree": 0, "disagree": 0, "too_close_to_tell": 1}, "mean_difference": 0.25, "mean_absolute_difference_as_percent_of_the_mean_size": 3.0, "mean_absolute_difference_in_changes_between_members_as_percent_of_their_mean_size": 73.1}, "HSE06 against r²SCAN+rVV10": {"on_each_member's_sign": {"agree": 2, "disagree": 0}, "on_each_pair's_order": {"agree": 0, "disagree": 1}, "mean_difference": -0.35, "mean_absolute_difference_as_percent_of_the_mean_size": 9.3, "mean_absolute_difference_in_changes_between_members_as_percent_of_their_mean_size": 226.9}}}, {"quantity": "the polarisation that reverses by the tetragonal structure, in μC/cm²", "methods_and_checks": ["DFT, from structures that the learned potential PET-MAD proposed. Each semilocal functional has its own relaxations, and any other method is a single point on those of r²SCAN+rVV10. A film is a bulk cell, strained from its own composition's stress-free polar phase. The nearest checks against measurements follow, for r²SCAN+rVV10. The polarisation by the tetragonal route, against spontaneous ones inferred from Y-doped HfO2 films: 12% off on 3 values (mark 20%). This met our marks. That polarisation, against √3 times the remanent one of (111) HfO2 films with Ce, Y or Zr: 2.1 times as large on 5 values (mark 20%); the changes are 46% off; 2 of 2 go the right way. This missed our marks. A remanent value counts only the part of a film that is polar and switches."], "members": [{"member": "n = 0 (Hf16Zr16O64)", "r²SCAN+rVV10": 60.5, "r²SCAN": 58.9, "PBEsol": 60.7, "LDA": 62.1}, {"member": "n = 1 (Hf15Zr15Al2O63)", "r²SCAN+rVV10": 51.5, "r²SCAN": 49.8, "PBEsol": 52.1, "LDA": 53.1}, {"member": "n = 2 (Hf14Zr14Al4O62)", "note": "No value, as the polar phase relaxed to a structure nearer to the tetragonal phase."}], "agreement": {"margin": 0.3, "all methods": {"on_each_member's_sign": {"agree": 2, "disagree": 0}, "on_each_pair's_order": {"agree": 1, "disagree": 0}}, "r²SCAN against r²SCAN+rVV10": {"on_each_member's_sign": {"agree": 2, "disagree": 0}, "on_each_pair's_order": {"agree": 1, "disagree": 0}, "mean_difference": -1.65, "mean_absolute_difference_as_percent_of_the_mean_size": 2.9, "mean_absolute_difference_in_changes_between_members_as_percent_of_their_mean_size": 1.1}, "PBEsol against r²SCAN+rVV10": {"on_each_member's_sign": {"agree": 2, "disagree": 0}, "on_each_pair's_order": {"agree": 1, "disagree": 0}, "mean_difference": 0.4, "mean_absolute_difference_as_percent_of_the_mean_size": 0.7, "mean_absolute_difference_in_changes_between_members_as_percent_of_their_mean_size": 4.4}, "LDA against r²SCAN+rVV10": {"on_each_member's_sign": {"agree": 2, "disagree": 0}, "on_each_pair's_order": {"agree": 1, "disagree": 0}, "mean_difference": 1.6, "mean_absolute_difference_as_percent_of_the_mean_size": 2.9, "mean_absolute_difference_in_changes_between_members_as_percent_of_their_mean_size": 0.0}}}, {"quantity": "the polarisation that reverses across the cation planes, in μC/cm²", "methods_and_checks": ["DFT, from structures that the learned potential PET-MAD proposed. Each semilocal functional has its own relaxations, and any other method is a single point on those of r²SCAN+rVV10. A film is a bulk cell, strained from its own composition's stress-free polar phase. The nearest checks against measurements follow, for r²SCAN+rVV10. The polarisation by the tetragonal route, against spontaneous ones inferred from Y-doped HfO2 films: 12% off on 3 values (mark 20%). This met our marks. That polarisation, against √3 times the remanent one of (111) HfO2 films with Ce, Y or Zr: 2.1 times as large on 5 values (mark 20%); the changes are 46% off; 2 of 2 go the right way. This missed our marks. A remanent value counts only the part of a film that is polar and switches."], "members": [{"member": "n = 0 (Hf16Zr16O64)", "r²SCAN+rVV10": 65.6, "r²SCAN": 66.6, "PBEsol": 65.7, "LDA": 66.3}, {"member": "n = 1 (Hf15Zr15Al2O63)", "r²SCAN+rVV10": 70.8, "r²SCAN": 71.5, "PBEsol": 70.2, "LDA": 71.4}, {"member": "n = 2 (Hf14Zr14Al4O62)", "note": "No value, as the polar phase relaxed to a structure nearer to the tetragonal phase."}], "agreement": {"margin": 0.3, "all methods": {"on_each_member's_sign": {"agree": 2, "disagree": 0}, "on_each_pair's_order": {"agree": 1, "disagree": 0}}, "r²SCAN against r²SCAN+rVV10": {"on_each_member's_sign": {"agree": 2, "disagree": 0}, "on_each_pair's_order": {"agree": 1, "disagree": 0}, "mean_difference": 0.85, "mean_absolute_difference_as_percent_of_the_mean_size": 1.2, "mean_absolute_difference_in_changes_between_members_as_percent_of_their_mean_size": 5.8}, "PBEsol against r²SCAN+rVV10": {"on_each_member's_sign": {"agree": 2, "disagree": 0}, "on_each_pair's_order": {"agree": 1, "disagree": 0}, "mean_difference": -0.25, "mean_absolute_difference_as_percent_of_the_mean_size": 0.5, "mean_absolute_difference_in_changes_between_members_as_percent_of_their_mean_size": 13.5}, "LDA against r²SCAN+rVV10": {"on_each_member's_sign": {"agree": 2, "disagree": 0}, "on_each_pair's_order": {"agree": 1, "disagree": 0}, "mean_difference": 0.65, "mean_absolute_difference_as_percent_of_the_mean_size": 1.0, "mean_absolute_difference_in_changes_between_members_as_percent_of_their_mean_size": 1.9}}}]}